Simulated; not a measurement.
{"formula": "TmV6Sn6", "space_group": "P6/mmm", "property": "orbital make-up of the electronic states", "method": {"name": "r²SCAN, with Löwdin's projections of the states", "program": "our DFT code", "known_error": "In our tests on 61 crystals, our DFT code and VASP agreed within 0.05 eV on a centre and 1 point on a share nine times in ten, but another choice of orbitals often changes a share by 10 to 60% of itself, and typically moves a centre by 0.1 eV, or by 0.3 for an early metal's d and 0.7 for a metal's p."}, "notes": ["Our DFT code projects the states on free atoms' orbitals, made orthogonal by Löwdin's method, and our own script averages over energy, so counts and shares are approximate.", "A shell's centre is the mean energy of the middle 80% of its filled states, over all its element's atoms, and its marks are the means around their 10% and 90% points. Its count includes its share of the bonds, so a formally empty shell has one too.", "Energies are from the Fermi level, and states are counted down to −17 eV. A shell may have gaps between its marks, so its centre is a mean and needn't be a level. Weight in a distant band can pull a mark far out, and the centre too.", "Densities of states are of both spins, and are converged to about 5%, except beside narrow peaks and in dips. Those at the Fermi level are averaged over about 0.1 eV, so beside a steep edge they take in its tail.", "The rest of the states lies in shells that aren't named, such as most elements' outer s, or in no orbital, as between the atoms. Most metals' empty p shells aren't projected on, so their neighbours' counts and shares take in part of that weight.", "The d shell of Tm is wide enough to take in part of the neighbours' states, so its weight in the filled states and at the Fermi level can be too high.", "These states are calculated without spin–orbit coupling, which would split Sn 5p.", "The remaining notes are on the crystal's structure and ground state.", "Tm is calculated as trivalent, with its 4f electrons held in the core, so their moment and levels are left out. Its PAW file is pslibrary's, regenerated with an added f projector that was set by agreement with VASP.", "The ground state's values with spin–orbit coupling are our DFT code's without it, plus the changes that VASP finds in r²SCAN, since our DFT code can't add it with our PAW files that hold 4f electrons in the core."], "values": {"filled_shells": {"Tm 5d": {"electrons_per_atom": 2.4, "centre_eV": -2.38, "lower_mark_eV": -7.4, "upper_mark_eV": -0.5}, "V 3d": {"electrons_per_atom": 4.0, "centre_eV": -1.43, "lower_mark_eV": -3.7, "upper_mark_eV": -0.4}, "Sn 5s": {"electrons_per_atom": 1.4, "centre_eV": -7.7, "lower_mark_eV": -10.0, "upper_mark_eV": -3.7}, "Sn 5p": {"electrons_per_atom": 2.9, "centre_eV": -3.03, "lower_mark_eV": -6.7, "upper_mark_eV": -1.0}}, "states_at_the_fermi_level_per_eV_per_atom": 0.3, "mean_states_per_eV_per_atom_in_ranges_from_the_fermi_level": {"−1.5 to 0 eV": 1.04, "−0.3 to 0 eV": 0.51, "0 to 0.3 eV": 0.4, "0 to 1.5 eV": 0.83}, "shares_at_the_fermi_level_percent": {"V 3d": 77, "Sn 5p": 14, "Tm 5d": 4, "Sn 5s": 2, "the rest": 4}, "states_at_the_fermi_level_per_eV_per_atom_of_its_element": {"Tm 5d": 0.14, "V 3d": 0.5, "Sn 5s": 0.01, "Sn 5p": 0.091}}, "structure": {"cell": {"a": 5.462, "c": 9.206}, "sites": [["Tm", "1a", 0, 0, 0], ["V", "6i", 0.5, 0, 0.2481], ["Sn", "2c", "1/3", "2/3", 0], ["Sn", "2d", "1/3", "2/3", 0.5], ["Sn", "2e", 0, 0, 0.3275]], "relaxed_in": "r²SCAN", "starting_structure": "a calculated one from the Open Quantum Materials Database"}, "ground_state": {"method": "r²SCAN", "program": "our DFT code", "energy_above_hull_meV_per_atom": 0, "magnetic_order_without_4f_moments": "none"}, "notes_on_the_results": {"notes": ["Within 1.5 eV of the Fermi level the density of states, per eV and atom and averaged over about 0.1 eV, is highest (1.89) at the upper end of that range. Within 1.5 eV of the Fermi level it is lowest (0.27) at +0.05 eV."]}, "run_times": {"this_property": ["Our DFT code, r²SCAN single point with density of states (13 atoms, 256 k-points, 1,372-point k-mesh for the density of states): 22 s on 16 vCPUs (AMD EPYC)."]}}